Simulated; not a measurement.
{"formula": "Ba5Si8O21", "space_group": "C2/c", "property": "electric field gradients and quadrupole couplings", "method": {"name": "r²SCAN", "program": "dft", "known_error": "In our tests on 74 crystals, 83 quadrupole couplings of various elements lay typically 10% from the measured ones, and within 25% four times in five, though small ones can be far off."}, "notes": ["The gradients are for atoms at rest. Vzz is the tensor's principal value of largest size. A coupling is the size of eQVzz/h, for the isotope's tabulated quadrupole moment Q (Stone, IAEA, INDC(NDS)-0833, 2021). A site's number counts its element's sites in the structure's order.", "The remaining notes are on the crystal's structure and ground state.", "The gap in r²SCAN is typically 20 to 30% too narrow, by our tests."], "values": {"sites": {"Ba1": {"Vzz_1e21_V_per_m2": 13.6, "asymmetry": 0.48, "isotope": "137Ba", "quadrupole_coupling_size_MHz": 77.8, "highest_NQR_line_MHz": 40.4}, "Ba2": {"Vzz_1e21_V_per_m2": 4.5, "asymmetry": 0.34, "isotope": "137Ba", "quadrupole_coupling_size_MHz": 25.7, "highest_NQR_line_MHz": 13.1}, "Ba3": {"Vzz_1e21_V_per_m2": 7.29, "asymmetry": 0.49, "isotope": "137Ba", "quadrupole_coupling_size_MHz": 41.6, "highest_NQR_line_MHz": 21.6}, "Si1": {"Vzz_1e21_V_per_m2": -3.97, "asymmetry": 0.06}, "Si2": {"Vzz_1e21_V_per_m2": -3.87, "asymmetry": 0.1}, "Si3": {"Vzz_1e21_V_per_m2": -3.86, "asymmetry": 0.13}, "Si4": {"Vzz_1e21_V_per_m2": 3.9, "asymmetry": 0.79}, "O1": {"Vzz_1e21_V_per_m2": 9.03, "asymmetry": 0.04, "Vzz_axis": "towards a neighbouring Si", "isotope": "17O", "quadrupole_coupling_size_MHz": 5.59, "highest_NQR_line_MHz": 1.68}, "O2": {"Vzz_1e21_V_per_m2": 3.55, "asymmetry": 0.3, "Vzz_axis": "towards a neighbouring Si", "isotope": "17O", "quadrupole_coupling_size_MHz": 2.2, "highest_NQR_line_MHz": 0.648}, "O3": {"Vzz_1e21_V_per_m2": 7.31, "asymmetry": 0.44, "Vzz_axis": "at 21° to its shortest bond (to Si)", "isotope": "17O", "quadrupole_coupling_size_MHz": 4.53, "highest_NQR_line_MHz": 1.31}, "O4": {"Vzz_1e21_V_per_m2": 3.88, "asymmetry": 0.23, "Vzz_axis": "towards a neighbouring Si", "isotope": "17O", "quadrupole_coupling_size_MHz": 2.4, "highest_NQR_line_MHz": 0.713}, "O5": {"Vzz_1e21_V_per_m2": 7.59, "asymmetry": 0.29, "Vzz_axis": "at 20° to its shortest bond (to Si)", "isotope": "17O", "quadrupole_coupling_size_MHz": 4.7, "highest_NQR_line_MHz": 1.39}, "O6": {"Vzz_1e21_V_per_m2": 7.82, "asymmetry": 0.34, "Vzz_axis": "at 20° to its shortest bond (to Si)", "isotope": "17O", "quadrupole_coupling_size_MHz": 4.84, "highest_NQR_line_MHz": 1.42}, "O7": {"Vzz_1e21_V_per_m2": 3.74, "asymmetry": 0.51, "Vzz_axis": "towards a neighbouring Si", "isotope": "17O", "quadrupole_coupling_size_MHz": 2.31, "highest_NQR_line_MHz": 0.664}, "O8": {"Vzz_1e21_V_per_m2": 3.96, "asymmetry": 0.26, "Vzz_axis": "towards a neighbouring Si", "isotope": "17O", "quadrupole_coupling_size_MHz": 2.45, "highest_NQR_line_MHz": 0.726}, "O9": {"Vzz_1e21_V_per_m2": 7.11, "asymmetry": 0.36, "Vzz_axis": "at 28° to its shortest bond (to Si)", "isotope": "17O", "quadrupole_coupling_size_MHz": 4.4, "highest_NQR_line_MHz": 1.29}, "O10": {"Vzz_1e21_V_per_m2": 6.78, "asymmetry": 0.36, "Vzz_axis": "at 22° to its shortest bond (to Si)", "isotope": "17O", "quadrupole_coupling_size_MHz": 4.2, "highest_NQR_line_MHz": 1.23}, "O11": {"Vzz_1e21_V_per_m2": 3.63, "asymmetry": 0.27, "Vzz_axis": "towards a neighbouring Si", "isotope": "17O", "quadrupole_coupling_size_MHz": 2.25, "highest_NQR_line_MHz": 0.664}}}, "structure": {"cell": {"a": 32.907, "b": 4.705, "c": 13.919, "beta": 98.02}, "sites": [["Ba", "4a", 0, 0, 0], ["Ba", "8f", 0.1119, 0.4835, 0.4444], ["Ba", "8f", 0.2181, 0.0201, 0.8836], ["Si", "8f", 0.0494, 0.0774, 0.777], ["Si", "8f", 0.0714, 0.4271, 0.1608], ["Si", "8f", 0.1651, 0.4392, 0.209], ["Si", "8f", 0.193, 0.0592, 0.6012], ["O", "4e", 0, 0.9454, 0.25], ["O", "8f", 0.0434, 0.5034, 0.0624], ["O", "8f", 0.0626, 0.4084, 0.7598], ["O", "8f", 0.0649, 0.0086, 0.3859], ["O", "8f", 0.0676, 0.092, 0.1895], ["O", "8f", 0.1194, 0.4802, 0.1466], ["O", "8f", 0.1599, -0.0234, 0.0062], ["O", "8f", 0.1677, 0.5137, 0.3205], ["O", "8f", 0.18, 0.1107, 0.1971], ["O", "8f", 0.1956, 0.3883, 0.6457], ["O", "8f", 0.2388, -0.0087, 0.5811]], "relaxed_in": "r²SCAN", "starting_structure": "a measured one from the Crystallography Open Database"}, "ground_state": {"method": "r²SCAN", "program": "dft", "energy_above_hull_meV_per_atom": 4, "magnetic_order": "none"}, "notes_on_the_results": {"notes": ["By Löwdin's projections, O1's p orbital along the axis of Vzz holds 1.60 electrons, and the two across it 1.82 each on average; O5's p orbital along the axis of Vzz holds 1.60 electrons, and the two across it 1.80 each on average; O6's p orbital along the axis of Vzz holds 1.60 electrons, and the two across it 1.79 each on average. These counts move charge from anions to cations, so they compare only between sites with like neighbours, and to about 0.03 electron. They can explain a change of tens of percent in a gradient, but no smaller one."]}, "run_times": {"this_property": ["r²SCAN single point with electric field gradients (68 atoms, 40 k-points): 21 s on 16 vCPUs (AMD EPYC).", "r²SCAN single point (68 atoms, 40 k-points): 34 s on 16 vCPUs (AMD EPYC).", "Together these used 15 vCPU-minutes."]}}